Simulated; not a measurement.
{"series": "On fluorinated monoclinic ZrO₂(-111), with 18.0 F per nm², one Zr atom takes one NH₂ after another", "what_changes": "their number", "about": "These values are gathered from the members' own records, and the series may have further members that aren't given here. A pair of members is compared in the methods that have both. The methods disagree on it if two put it in opposite orders, each by more than any stated margin, and it's otherwise too close to tell if one is within that margin. Signs are counted likewise. A percentage is null where the mean size is within the margin. Agreement between methods doesn't show that they're right.", "quantities": [{"quantity": "the energy to take up the last ligand from its acid, in eV", "methods_and_checks": ["A model of a step in thermal atomic layer etching. Materials and reagents are varied systematically, so this pair needn't be a known or workable etch. Each value is the energy of its equation's right side less the left, so a large positive one is a very unfavourable step. What isn't in square brackets is a gas. Each gas is the one written molecule, though some would condense or form dimers, as those of Al and Ga do strongly. Plane-wave PAW DFT, with no zero-point terms. Learned potentials proposed the structures, r²SCAN+rVV10 converged them, and any other method is a single point on those. RPBE has no dispersion term, so can put a state that dispersion binds, as it does a large adsorbed molecule, far too high. This sort missed our check against the temperatures at which chlorosilanes and TiCl₄ begin to etch fluoride powders, which tests only an order. Over 17 cases, the energy of an atom's whole removal from one flat face in r²SCAN+rVV10 put 28 of 38 like pairs (74%) in the measured order, where the mark was 75% and chance gives 50%. Those cases rest on seven slabs, and no other ligand or sort of surface was tested. With two or more ligands on the atom, one search alone can miss a far lower form. "], "members": [{"member": "1", "note": "[surface] + NH₃ → [Zr with 1 NH₂] + HF. It starts from a rebuilt surface, 0.85 eV below the prepared one in r²SCAN+rVV10, in which the Zr atom has already come out onto the surface, 6.4 Å from its site, and has 6 F as neighbours. An O and an F have also traded sites 8 Å from that atom, which gives 0.2 eV of that gain. With 1 NH₂, 1 of the surface's own O has changed site. That state's energy includes this, on which the methods can differ much. With 1 NH₂, the Zr atom has moved 6.6 Å from its place in the rebuilt surface. The whole face can rebuild to a lower form. Its own record lists a doubt.", "r²SCAN+rVV10": 0.74, "HSE06-D3(BJ)": 0.7, "rev-vdW-DF2": 0.91, "RPBE": 2.03, "ωB97M-V": 0.62}, {"member": "2", "note": "[Zr with 1 NH₂] + NH₃ → [Zr with 2 NH₂] + HF. It starts from a rebuilt surface, 0.85 eV below the prepared one in r²SCAN+rVV10, in which the Zr atom has already come out onto the surface, 6.4 Å from its site, and has 6 F as neighbours. An O and an F have also traded sites 8 Å from that atom, which gives 0.2 eV of that gain. With 1 NH₂, 1 of the surface's own O has changed site. That state's energy includes this, on which the methods can differ much. With 1 NH₂, the Zr atom has moved 6.6 Å from its place in the rebuilt surface. With 2 NH₂, 1 of the surface's own O has changed site. That state's energy includes this, on which the methods can differ much. With 2 NH₂, the Zr atom has moved 6.4 Å from its place in the rebuilt surface. The whole face can rebuild to a lower form. Its own record lists a doubt.", "r²SCAN+rVV10": 0.76, "HSE06-D3(BJ)": 0.56, "rev-vdW-DF2": 0.65, "RPBE": 0.61, "ωB97M-V": 0.75}, {"member": "3", "note": "[Zr with 2 NH₂] + NH₃ → [Zr with 3 NH₂] + HF. It starts from a rebuilt surface, 0.85 eV below the prepared one in r²SCAN+rVV10, in which the Zr atom has already come out onto the surface, 6.4 Å from its site, and has 6 F as neighbours. An O and an F have also traded sites 8 Å from that atom, which gives 0.2 eV of that gain. With 2 NH₂, 1 of the surface's own O has changed site. That state's energy includes this, on which the methods can differ much. With 2 NH₂, the Zr atom has moved 6.4 Å from its place in the rebuilt surface. With 3 NH₂, 1 of the surface's own O has changed site. That state's energy includes this, on which the methods can differ much. With 3 NH₂, the Zr atom has moved 6.5 Å from its place in the rebuilt surface. The whole face can rebuild to a lower form. Its own record lists a doubt.", "r²SCAN+rVV10": 0.87, "HSE06-D3(BJ)": 0.75, "rev-vdW-DF2": 0.89, "RPBE": 1.31, "ωB97M-V": 0.73}, {"member": "4", "note": "[Zr with 3 NH₂] + NH₃ → [Zr with 4 NH₂] + HF. It starts from a rebuilt surface, 0.85 eV below the prepared one in r²SCAN+rVV10, in which the Zr atom has already come out onto the surface, 6.4 Å from its site, and has 6 F as neighbours. An O and an F have also traded sites 8 Å from that atom, which gives 0.2 eV of that gain. With 3 NH₂, 1 of the surface's own O has changed site. That state's energy includes this, on which the methods can differ much. With 3 NH₂, the Zr atom has moved 6.5 Å from its place in the rebuilt surface. With 4 NH₂, 1 of the surface's own O has changed site. That state's energy includes this, on which the methods can differ much. With 4 NH₂, the Zr atom has moved 6.7 Å from its place in the rebuilt surface. The whole face can rebuild to a lower form. Its own record lists a doubt.", "r²SCAN+rVV10": 1.01, "HSE06-D3(BJ)": 0.85, "rev-vdW-DF2": 0.95, "RPBE": 1.18, "ωB97M-V": 0.94}], "agreement": {"margin": 0.03, "all methods but RPBE": {"on_each_member's_sign": {"agree": 4, "disagree": 0}, "on_each_pair's_order": {"agree": 3, "disagree": 1, "too_close_to_tell": 2}}, "all methods": {"on_each_member's_sign": {"agree": 4, "disagree": 0}, "on_each_pair's_order": {"agree": 1, "disagree": 4, "too_close_to_tell": 1}}, "HSE06-D3(BJ) against r²SCAN+rVV10": {"on_each_member's_sign": {"agree": 4, "disagree": 0}, "on_each_pair's_order": {"agree": 5, "disagree": 0, "too_close_to_tell": 1}, "mean_difference": -0.13, "mean_absolute_difference_as_percent_of_the_mean_size": 15.4, "mean_absolute_difference_in_changes_between_members_as_percent_of_their_mean_size": 56.5}, "rev-vdW-DF2 against r²SCAN+rVV10": {"on_each_member's_sign": {"agree": 4, "disagree": 0}, "on_each_pair's_order": {"agree": 4, "disagree": 0, "too_close_to_tell": 2}, "mean_difference": 0.005, "mean_absolute_difference_as_percent_of_the_mean_size": 10.7, "mean_absolute_difference_in_changes_between_members_as_percent_of_their_mean_size": 100.0}, "ωB97M-V against r²SCAN+rVV10": {"on_each_member's_sign": {"agree": 4, "disagree": 0}, "on_each_pair's_order": {"agree": 4, "disagree": 0, "too_close_to_tell": 2}, "mean_difference": -0.085, "mean_absolute_difference_as_percent_of_the_mean_size": 10.1, "mean_absolute_difference_in_changes_between_members_as_percent_of_their_mean_size": 47.8}, "RPBE against r²SCAN+rVV10": {"on_each_member's_sign": {"agree": 4, "disagree": 0}, "on_each_pair's_order": {"agree": 2, "disagree": 3, "too_close_to_tell": 1}, "mean_difference": 0.437, "mean_absolute_difference_as_percent_of_the_mean_size": 60.7, "mean_absolute_difference_in_changes_between_members_as_percent_of_their_mean_size": 498.9}}}, {"quantity": "the energy for the atom to leave with its ligands, in eV", "methods_and_checks": ["A model of a step in thermal atomic layer etching. Materials and reagents are varied systematically, so this pair needn't be a known or workable etch. Each value is the energy of its equation's right side less the left, so a large positive one is a very unfavourable step. What isn't in square brackets is a gas. Each gas is the one written molecule, though some would condense or form dimers, as those of Al and Ga do strongly. Plane-wave PAW DFT, with no zero-point terms. Learned potentials proposed the structures, r²SCAN+rVV10 converged them, and any other method is a single point on those. RPBE has no dispersion term, so can put a state that dispersion binds, as it does a large adsorbed molecule, far too high. This sort missed our check against the temperatures at which chlorosilanes and TiCl₄ begin to etch fluoride powders, which tests only an order. Over 17 cases, the energy of an atom's whole removal from one flat face in r²SCAN+rVV10 put 28 of 38 like pairs (74%) in the measured order, where the mark was 75% and chance gives 50%. Those cases rest on seven slabs, and no other ligand or sort of surface was tested. With two or more ligands on the atom, one search alone can miss a far lower form. "], "members": [{"member": "1", "note": "[Zr with 1 NH₂] → [vacancy] + ZrF₃(NH₂). It starts from a rebuilt surface, 0.85 eV below the prepared one in r²SCAN+rVV10, in which the Zr atom has already come out onto the surface, 6.4 Å from its site, and has 6 F as neighbours. An O and an F have also traded sites 8 Å from that atom, which gives 0.2 eV of that gain. With 1 NH₂, 1 of the surface's own O has changed site. That state's energy includes this, on which the methods can differ much. With 1 NH₂, the Zr atom has moved 6.6 Å from its place in the rebuilt surface. The whole face can rebuild to a lower form. Its own record lists a doubt.", "r²SCAN+rVV10": 3.18, "HSE06-D3(BJ)": 2.95, "rev-vdW-DF2": 2.4, "RPBE": 0.11, "ωB97M-V": 3.3}, {"member": "2", "note": "[Zr with 2 NH₂] → [vacancy] + ZrF₂(NH₂)₂. It starts from a rebuilt surface, 0.85 eV below the prepared one in r²SCAN+rVV10, in which the Zr atom has already come out onto the surface, 6.4 Å from its site, and has 6 F as neighbours. An O and an F have also traded sites 8 Å from that atom, which gives 0.2 eV of that gain. With 2 NH₂, 1 of the surface's own O has changed site. That state's energy includes this, on which the methods can differ much. With 2 NH₂, the Zr atom has moved 6.4 Å from its place in the rebuilt surface. The whole face can rebuild to a lower form. Its own record lists a doubt.", "r²SCAN+rVV10": 3.71, "HSE06-D3(BJ)": 3.6, "rev-vdW-DF2": 3.0, "RPBE": 0.79, "ωB97M-V": 3.81}, {"member": "3", "note": "[Zr with 3 NH₂] → [vacancy] + ZrF(NH₂)₃. It starts from a rebuilt surface, 0.85 eV below the prepared one in r²SCAN+rVV10, in which the Zr atom has already come out onto the surface, 6.4 Å from its site, and has 6 F as neighbours. An O and an F have also traded sites 8 Å from that atom, which gives 0.2 eV of that gain. With 3 NH₂, 1 of the surface's own O has changed site. That state's energy includes this, on which the methods can differ much. With 3 NH₂, the Zr atom has moved 6.5 Å from its place in the rebuilt surface. The whole face can rebuild to a lower form. Its own record lists a doubt.", "r²SCAN+rVV10": 4.16, "HSE06-D3(BJ)": 4.1, "rev-vdW-DF2": 3.39, "RPBE": 0.8, "ωB97M-V": 4.35}, {"member": "4", "note": "[Zr with 4 NH₂] → [vacancy] + Zr(NH₂)₄. It starts from a rebuilt surface, 0.85 eV below the prepared one in r²SCAN+rVV10, in which the Zr atom has already come out onto the surface, 6.4 Å from its site, and has 6 F as neighbours. An O and an F have also traded sites 8 Å from that atom, which gives 0.2 eV of that gain. With 4 NH₂, 1 of the surface's own O has changed site. That state's energy includes this, on which the methods can differ much. With 4 NH₂, the Zr atom has moved 6.7 Å from its place in the rebuilt surface. The whole face can rebuild to a lower form. Its own record lists a doubt.", "r²SCAN+rVV10": 4.57, "HSE06-D3(BJ)": 4.58, "rev-vdW-DF2": 3.82, "RPBE": 1.04, "ωB97M-V": 4.78}], "agreement": {"margin": 0.03, "all methods but RPBE": {"on_each_member's_sign": {"agree": 4, "disagree": 0}, "on_each_pair's_order": {"agree": 6, "disagree": 0}}, "all methods": {"on_each_member's_sign": {"agree": 4, "disagree": 0}, "on_each_pair's_order": {"agree": 5, "disagree": 0, "too_close_to_tell": 1}}, "HSE06-D3(BJ) against r²SCAN+rVV10": {"on_each_member's_sign": {"agree": 4, "disagree": 0}, "on_each_pair's_order": {"agree": 6, "disagree": 0}, "mean_difference": -0.0975, "mean_absolute_difference_as_percent_of_the_mean_size": 2.6, "mean_absolute_difference_in_changes_between_members_as_percent_of_their_mean_size": 16.7}, "rev-vdW-DF2 against r²SCAN+rVV10": {"on_each_member's_sign": {"agree": 4, "disagree": 0}, "on_each_pair's_order": {"agree": 6, "disagree": 0}, "mean_difference": -0.753, "mean_absolute_difference_as_percent_of_the_mean_size": 19.3, "mean_absolute_difference_in_changes_between_members_as_percent_of_their_mean_size": 5.0}, "ωB97M-V against r²SCAN+rVV10": {"on_each_member's_sign": {"agree": 4, "disagree": 0}, "on_each_pair's_order": {"agree": 6, "disagree": 0}, "mean_difference": 0.155, "mean_absolute_difference_as_percent_of_the_mean_size": 4.0, "mean_absolute_difference_in_changes_between_members_as_percent_of_their_mean_size": 8.7}, "RPBE against r²SCAN+rVV10": {"on_each_member's_sign": {"agree": 4, "disagree": 0}, "on_each_pair's_order": {"agree": 5, "disagree": 0, "too_close_to_tell": 1}, "mean_difference": -3.22, "mean_absolute_difference_as_percent_of_the_mean_size": 82.5, "mean_absolute_difference_in_changes_between_members_as_percent_of_their_mean_size": 45.9}}}, {"quantity": "the energy of the whole removal from this site, in eV", "methods_and_checks": ["A model of a step in thermal atomic layer etching. Materials and reagents are varied systematically, so this pair needn't be a known or workable etch. Each value is the energy of its equation's right side less the left, so a large positive one is a very unfavourable step. What isn't in square brackets is a gas. Each gas is the one written molecule, though some would condense or form dimers, as those of Al and Ga do strongly. Plane-wave PAW DFT, with no zero-point terms. Learned potentials proposed the structures, r²SCAN+rVV10 converged them, and any other method is a single point on those. RPBE has no dispersion term, so can put a state that dispersion binds, as it does a large adsorbed molecule, far too high. This sort missed our check against the temperatures at which chlorosilanes and TiCl₄ begin to etch fluoride powders, which tests only an order. Over 17 cases, the energy of an atom's whole removal from one flat face in r²SCAN+rVV10 put 28 of 38 like pairs (74%) in the measured order, where the mark was 75% and chance gives 50%. Those cases rest on seven slabs, and no other ligand or sort of surface was tested. With two or more ligands on the atom, one search alone can miss a far lower form. "], "members": [{"member": "1", "note": "[surface] + NH₃ → [vacancy] + ZrF₃(NH₂) + HF. It starts from a rebuilt surface, 0.85 eV below the prepared one in r²SCAN+rVV10, in which the Zr atom has already come out onto the surface, 6.4 Å from its site, and has 6 F as neighbours. An O and an F have also traded sites 8 Å from that atom, which gives 0.2 eV of that gain. The whole face can rebuild to a lower form. Its own record lists a doubt.", "r²SCAN+rVV10": 3.92, "HSE06-D3(BJ)": 3.64, "rev-vdW-DF2": 3.32, "RPBE": 2.15, "ωB97M-V": 3.92}, {"member": "2", "note": "[surface] + 2 NH₃ → [vacancy] + ZrF₂(NH₂)₂ + 2 HF. It starts from a rebuilt surface, 0.85 eV below the prepared one in r²SCAN+rVV10, in which the Zr atom has already come out onto the surface, 6.4 Å from its site, and has 6 F as neighbours. An O and an F have also traded sites 8 Å from that atom, which gives 0.2 eV of that gain. The whole face can rebuild to a lower form. Its own record lists a doubt.", "r²SCAN+rVV10": 5.21, "HSE06-D3(BJ)": 4.85, "rev-vdW-DF2": 4.56, "RPBE": 3.43, "ωB97M-V": 5.17}, {"member": "3", "note": "[surface] + 3 NH₃ → [vacancy] + ZrF(NH₂)₃ + 3 HF. It starts from a rebuilt surface, 0.85 eV below the prepared one in r²SCAN+rVV10, in which the Zr atom has already come out onto the surface, 6.4 Å from its site, and has 6 F as neighbours. An O and an F have also traded sites 8 Å from that atom, which gives 0.2 eV of that gain. The whole face can rebuild to a lower form. Its own record lists a doubt.", "r²SCAN+rVV10": 6.53, "HSE06-D3(BJ)": 6.1, "rev-vdW-DF2": 5.84, "RPBE": 4.75, "ωB97M-V": 6.45}, {"member": "4", "note": "[surface] + 4 NH₃ → [vacancy] + Zr(NH₂)₄ + 4 HF. It starts from a rebuilt surface, 0.85 eV below the prepared one in r²SCAN+rVV10, in which the Zr atom has already come out onto the surface, 6.4 Å from its site, and has 6 F as neighbours. An O and an F have also traded sites 8 Å from that atom, which gives 0.2 eV of that gain. The whole face can rebuild to a lower form. Its own record lists a doubt.", "r²SCAN+rVV10": 7.95, "HSE06-D3(BJ)": 7.44, "rev-vdW-DF2": 7.22, "RPBE": 6.17, "ωB97M-V": 7.82}], "agreement": {"margin": 0.03, "all methods but RPBE": {"on_each_member's_sign": {"agree": 4, "disagree": 0}, "on_each_pair's_order": {"agree": 6, "disagree": 0}}, "all methods": {"on_each_member's_sign": {"agree": 4, "disagree": 0}, "on_each_pair's_order": {"agree": 6, "disagree": 0}}, "HSE06-D3(BJ) against r²SCAN+rVV10": {"on_each_member's_sign": {"agree": 4, "disagree": 0}, "on_each_pair's_order": {"agree": 6, "disagree": 0}, "mean_difference": -0.395, "mean_absolute_difference_as_percent_of_the_mean_size": 6.7, "mean_absolute_difference_in_changes_between_members_as_percent_of_their_mean_size": 5.7}, "rev-vdW-DF2 against r²SCAN+rVV10": {"on_each_member's_sign": {"agree": 4, "disagree": 0}, "on_each_pair's_order": {"agree": 6, "disagree": 0}, "mean_difference": -0.668, "mean_absolute_difference_as_percent_of_the_mean_size": 11.3, "mean_absolute_difference_in_changes_between_members_as_percent_of_their_mean_size": 3.2}, "ωB97M-V against r²SCAN+rVV10": {"on_each_member's_sign": {"agree": 4, "disagree": 0}, "on_each_pair's_order": {"agree": 6, "disagree": 0}, "mean_difference": -0.0625, "mean_absolute_difference_as_percent_of_the_mean_size": 1.1, "mean_absolute_difference_in_changes_between_members_as_percent_of_their_mean_size": 3.2}, "RPBE against r²SCAN+rVV10": {"on_each_member's_sign": {"agree": 4, "disagree": 0}, "on_each_pair's_order": {"agree": 6, "disagree": 0}, "mean_difference": -1.78, "mean_absolute_difference_as_percent_of_the_mean_size": 30.1, "mean_absolute_difference_in_changes_between_members_as_percent_of_their_mean_size": 0.2}}}]}